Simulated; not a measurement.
{"formula": "SrCaNi2", "space_group": "Amm2", "property": "plasma frequency and Fermi velocity", "method": {"name": "r²SCAN", "program": "The DFT code and BoltzTraP2 26.3.1", "known_error": "In our tests on 28 metals, its plasma frequencies missed the measured ones by 13% in the median and were mostly too high, most of all in the magnets Fe and FeSn, at 1.7 and 2.6 times the measured."}, "notes": ["BoltzTraP2 interpolated the bands from 347 irreducible k-points. The sums over the Fermi surface are at 300 K, without spin–orbit coupling. The plasma frequency is Drude's, unscreened. All electrons are taken to have one mean free path λ, which isn't calculated. Correlations that make electrons heavier are left out."], "values": {"plasma_frequency_eV": 3.09, "rms_fermi_velocity_1e5_m_per_s": 3.99, "resistivity_times_mean_free_path_1e-16_ohm_m2": 21.9, "lowest_plasma_frequency_eV": 2.47, "highest_plasma_frequency_eV": 3.68, "resistivity_times_mean_free_path_along_best_axis_1e-16_ohm_m2": 13.8, "resistivity_times_mean_free_path_along_worst_axis_1e-16_ohm_m2": 41.1}, "structure": {"cell": {"a": 4.115, "b": 4.355, "c": 10.686}, "sites": [["Sr", "2a", 0, 0, 0], ["Ca", "2b", 0.5, 0, 0.2825], ["Ni", "2a", 0, 0, 0.6956], ["Ni", "2b", 0.5, 0, 0.6115]], "relaxed_in": "r²SCAN", "starting_structure": "a calculated one from the Alexandria database"}, "ground_state": {"method": "r²SCAN", "program": "dft", "energy_above_hull_meV_per_atom": 86, "magnetic_order": "none"}, "notes_on_the_results": {"notes": ["The plasma frequency is 3.68 eV along a, 2.98 along c and 2.47 along b, with a root mean square of 3.09. On their own k-mesh, these sums have 0.55 states per eV and atom at the Fermi level.", "The resistivity times λ is 13.8 × 10⁻¹⁶ Ω m² along a, 24.8 along c and 41.1 along b, with a harmonic mean of 21.9."]}, "run_times": {"this_property": ["r²SCAN single point with band energies, 3 runs (4 atoms, 480 k-points): from 22 s (bands at 150 k-points) to 27 s (bands at 320 k-points) on 4 vCPUs (AMD EPYC), summing to 75 s.", "BoltzTraP2, band interpolation and Boltzmann transport, 2 runs (4 atoms): 4 s (3 bands, 150 irreducible k-points) and 5 s (4 bands, 347 irreducible k-points) on 4 vCPUs (AMD EPYC).", "Together these used 5.6 vCPU-minutes."]}}